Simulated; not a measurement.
{"formula": "La2Rh4GeAs3", "space_group": "P-4m2", "property": "electric field gradients and quadrupole couplings", "method": {"name": "r²SCAN", "program": "dft", "known_error": "In our tests on 74 crystals, none a known magnet or with a U, 83 quadrupole couplings lay typically 10% from the measured ones, but small ones can be far off, and in four salts with nearly degenerate d orbitals Fe's Mössbauer splittings were mostly 1.6 to 3 times too large."}, "notes": ["The gradients are for atoms at rest. Vzz is the tensor's principal value of largest size. A coupling is the size of eQVzz/h, for the isotope's tabulated quadrupole moment Q (Stone, IAEA, INDC(NDS)-0833, 2021). A site's number counts its element's sites in the structure's order.", "The gradients are those of the magnetic state, whose order, uneven filling of the orbitals or slight distortion can give a site a gradient or an asymmetry that the structure's symmetry forbids. Where it makes a site's atoms differ, the largest is given. An NQR line leaves out the hyperfine field of that order, which would split it."], "caution": "Some of these results are doubtful; see the notes after them.", "values": {"sites": {"La": {"Vzz_1e21_V_per_m2": -2.18, "asymmetry": 0.2, "isotope": "139La", "quadrupole_coupling_size_MHz": 10.8, "highest_NQR_line_MHz": 2.31}, "Rh1": {"Vzz_1e21_V_per_m2": -2.86, "asymmetry": 0.0}, "Rh2": {"Vzz_1e21_V_per_m2": -3.24, "asymmetry": 0.0}, "Rh3": {"Vzz_1e21_V_per_m2": -2.19, "asymmetry": 0.38}, "Ge": {"Vzz_1e21_V_per_m2": -9.32, "asymmetry": 0.0, "isotope": "73Ge", "quadrupole_coupling_size_MHz": 44.2, "highest_NQR_line_MHz": 7.36}, "As1": {"Vzz_1e21_V_per_m2": -8.19, "asymmetry": 0.0, "Vzz_axis": "along c", "isotope": "75As", "quadrupole_coupling_size_MHz": 61.6, "highest_NQR_line_MHz": 30.8}, "As2": {"Vzz_1e21_V_per_m2": -1.36, "asymmetry": 0.75, "Vzz_axis": "along c (towards a neighbouring Rh)", "isotope": "75As", "quadrupole_coupling_size_MHz": 10.2, "highest_NQR_line_MHz": 5.55}}}, "structure": {"cell": {"a": 4.313, "c": 9.981}, "sites": [["La", "2g", 0, 0.5, 0.2553], ["Rh", "1a", 0, 0, 0], ["Rh", "1b", 0.5, 0.5, 0], ["Rh", "2g", 0, 0.5, 0.6195], ["Ge", "1c", 0.5, 0.5, 0.5], ["As", "1d", 0, 0, 0.5], ["As", "2g", 0, 0.5, 0.8665]], "relaxed_in": "r²SCAN", "starting_structure": "a calculated one from the Alexandria database"}, "ground_state": {"method": "r²SCAN", "program": "dft", "energy_above_hull_meV_per_atom": 31, "magnetic_order": "ferromagnetic", "kind_of_order_is_decided_in_this_method": false}, "notes_on_the_results": {"notes": ["By Löwdin's projections, As1's p orbital along the axis of Vzz holds 1.26 electrons, and the two across it 1.11 each on average; As2's p orbital along the axis of Vzz holds 1.19 electrons, and the two across it 1.19 each on average. These counts move charge from anions to cations, so they compare only between sites with like neighbours, and to about 0.03 electron. In our tests an imbalance of under 0.2 electron followed the gradient poorly.", "At La, Rh1, Rh2, Rh3 and Ge, a coarser mesh of k-points may change the gradient by up to a quarter, or by 0.04 × 10²¹ V/m² where it is small.", "The remaining notes are on the crystal's structure and ground state.", "The magnetic order is undecided, since the lowest states are too close to rank with confidence. DFT often gives a metal weak moments that the real one lacks, so this one's may not be real.", "The ground state leaves out spin–orbit coupling, which is strong on Rh, and can change or remove the moments, and with them the order and any gap."]}, "run_times": {"this_property": ["r²SCAN single point with electric field gradients, 2 runs (10 atoms, spin-polarised): 62 s (968 k-points) and 1.7 min (2,250 k-points) on 16 vCPUs (AMD EPYC).", "r²SCAN single point (10 atoms, 512 k-points, spin-polarised): 42 s on 16 vCPUs (AMD EPYC).", "Together these used 55 vCPU-minutes."]}}